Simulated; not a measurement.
{"formula": "Cd2ZnTe3", "space_group": "Cc", "property": "point defect", "of": {"defect": "N on Te's site", "site": ["Te", "4a", 0.1166, 0.4253, 0.3602]}, "method": {"name": "r²SCAN+rVV10 supercell at one k-point, searched from several starting structures in PBEsol, corrected for its size, and set against HSE06's band edges", "program": "VASP 6.6.1, with our DFT code for the band edges and the permittivity, and pydefect 0.10.1 for the correction", "known_error": "Twenty-four acceptors' levels were 0.26 eV from measured ones on average, and mostly too deep; formation energies were 0.5 eV off for Schottky and Frenkel pairs, nearly all in halides, and a like calculation of neutral oxygen vacancies was 0.8 eV off."}, "notes": ["N₂ is taken as no richer than at 1000 K and 1 bar, and all else is at 0 K.", "Only the nearest neighbours are listed, so longer bonds may be left out.", "The remaining notes are on the crystal's structure and ground state.", "The gap in r²SCAN+rVV10 is typically 20 to 30% too narrow, by our tests.", "With spin–orbit coupling a gap in r²SCAN+rVV10 is usually too narrow, so it needn't be nearer the real one than the gap without."], "values": {"host_band_gap_eV": 1.76, "stable_charges": [0, -1], "transition_levels": [{"charges": "0/-1", "above_valence_band_eV": 0.05, "below_conduction_band_eV": 1.71, "kind": "shallow acceptor"}], "formation_energy_with_fermi_level_at_valence_band_top_eV": {"+1": 3.98, "0": 3.21, "-1": 3.27}, "formation_energy_with_fermi_level_in_mid_gap_eV": 2.39, "growth_for_these_energies": {"favours_the_defect": "most", "chemical_potentials_from_elements_at_0_K_eV": {"N": -1.03, "Te": -1.03}, "in_equilibrium_with": ["elemental Cd", "N₂ gas at 1000 K and 1 bar", "solid CdTe from the Materials Project"]}}, "structure": {"cell": {"a": 7.791, "b": 13.542, "c": 7.771, "beta": 109.16}, "sites": [["Cd", "4a", 0, 0.0845, 0], ["Cd", "4a", 0.0022, 0.2542, 0.4994], ["Zn", "4a", 0.0006, 0.4203, 0.9987], ["Te", "4a", 0.1166, 0.4253, 0.3602], ["Te", "4a", 0.1208, 0.2601, 0.8823], ["Te", "4a", 0.1423, 0.0843, 0.3832]], "relaxed_in": "r²SCAN+rVV10", "starting_structure": "a calculated one from the Alexandria database"}, "ground_state": {"method": "r²SCAN+rVV10", "program": "our DFT code", "energy_above_hull_meV_per_atom": 4, "magnetic_order": "none"}, "notes_on_the_results": {"notes": ["Charges from +1 to −1 were calculated, in a supercell of 48 atoms whose images lie 11.9 Å apart. There, at one mean-value k-point, away from Γ, VASP relaxed twelve defect structures with PBEsol, and then, with r²SCAN+rVV10, the best at each charge that the defect held. A relaxation stops, often at its first step in the second functional, once it is predicted to gain under 4 meV more in the first or 8 meV in the second, and that gain is counted. One that runs out of steps may have up to 50 meV left. The size correction (after Kumagai and Oba) uses a static permittivity of 10.5 to 10.6 by axis. Of three sites it is on the one that is lowest at a charge of −1, by 0.04 and 0.06 eV in PBEsol. Its other charges were started only there, and on another site its levels may differ.", "Aligned by the mean electrostatic potential, HSE06's valence-band top lies 0.23 eV below r²SCAN+rVV10's, and its conduction-band bottom 0.19 eV above r²SCAN+rVV10's, whose gap is 1.34 eV with the supercell's settings. These values leave out spin–orbit coupling, which narrows the ground state's gap by 0.26 eV. Unless it is said below, a deep level stays put while those edges move, so its depth changes by that edge's shift.", "The level (0/−1) is shallow: no deeper state of its hole was found by a search that began in PBEsol, and a hydrogen-like model with a calculated band mass of 0.44 free-electron masses binds it by roughly 0.054 eV. No positive state was found to be stable in the gap (though the crossing (+1/−1) lies only 0.35 eV inside the valence band).", "At a charge of −1, it has 2 Zn at 1.96 Å and 2 Cd at 2.23 Å, where Te had 2 Zn at 2.65 Å and 2 Cd at 2.82 Å.", "At a charge of +1 it or the atoms near it can rearrange, but the best such structure that was found misses being stable by 0.76 eV where it comes nearest: it has 2 Zn at 2.01 Å, 1 Te at 2.17 Å and 1 Cd at 2.31 Å, where Te had 2 Zn at 2.65 Å and 2 Cd at 2.82 Å (of which 1 Cd is now 4.59 Å away), and lies 1.2 Å off the site, and one Te atom has moved 1.0 Å towards the defect's site.", "These energies put the crystal 4 meV per atom above its competing phases of other formulas, which is within the functional's error, so it is taken as level with them, which narrows the chemical potentials' range or fixes them."]}, "run_times": {"this_property": ["Our DFT code, r²SCAN single point, 2 runs (12 atoms): 16 s (3×3×3 k-mesh) and 49 s (108 k-points) on 4 vCPUs (AMD EPYC).", "Our DFT code, r²SCAN single point with band energies (12 atoms, 3×3×3 k-mesh, bands at 80 k-points): 20 s on 16 vCPUs (AMD EPYC).", "Our DFT code, r²SCAN single point with band energies, 2 runs (12 atoms): 19 s (3×3×3 k-mesh, bands at 5 k-points) and 30 s (60 k-points, bands at 4 k-points) on 4 vCPUs.", "Our DFT code, HSE06 single point (12 atoms, 36 k-points): 2.8 min on 16 vCPUs (AMD EPYC).", "Our DFT code, r²SCAN DFPT Γ-point phonons, permittivity and Born charges with their ground state (12 atoms, 4×4×4 k-mesh, 6×6×6 k-mesh for the density and further k-points of its own for the field's response): 3.5 min on 16 vCPUs (AMD EPYC).", "pydefect, finite-size charge corrections, 11 runs: 1 to 4 s each on 4 vCPUs (AMD EPYC), summing to 31 s.", "Its runs, timed or not, include those on the perfect crystal, and any on an element, but not those behind its hull of competing phases."]}}